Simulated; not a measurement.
{"formula": "Ag6BrCl5", "space_group": "P3m1", "property": "refractive index and optical absorption", "method": {"name": "r²SCAN+rVV10 by independent particles, moved to HSE06's gap, without excitons, local fields, phonons or spin–orbit coupling", "program": "dft", "known_error": "In our tests on 54 crystals with direct gaps over 1.2 eV, it missed the refractive index measured below the gap by 3% on average, while Abbe numbers were about a quarter too high, and absorption near the edge was often only half the measured."}, "notes": ["The onsets share the error of HSE06's gap. In our tests on 80 compounds of Cu or Ag, HSE06 missed the measured gap by 0.35 eV on average, and was usually too narrow.", "The remaining notes are on the crystal's structure and ground state.", "r²SCAN+rVV10 puts Cu's and Ag's filled d levels too high, so such a compound's gap is typically 1 to 2 eV too narrow, and can close."], "caution": "Some of these results are doubtful; see the notes after them.", "values": {"refractive_index_at_long_wavelengths": 1.96, "electronic_permittivity": 3.86, "refractive_index_at_589_nm": 2.04, "refractive_index_at_589_nm_by_polarisation": {"across c": 2.06, "along c": 1.99}, "birefringence_at_long_wavelengths": 0.038, "birefringence_at_589_nm": 0.065, "abbe_number": null, "onset_of_direct_absorption_at_1_per_μm_eV": 2.54, "onset_above_band_gap_eV": 0.1, "onset_of_direct_absorption_at_10_per_μm_eV": 4.53, "direct_absorption_at_589_nm_per_μm": 0, "efficiency_of_an_ideal_solar_cell_0.5_μm_thick_by_direct_absorption_percent": 11.1}, "structure": {"cell": {"a": 4.475, "c": 17.155}, "sites": [["Ag", "1a", 0, 0, 0], ["Ag", "1a", 0, 0, 0.3263], ["Ag", "1a", 0, 0, 0.656], ["Ag", "1b", "1/3", "2/3", 0.1693], ["Ag", "1b", "1/3", "2/3", 0.8092], ["Ag", "1c", "2/3", "1/3", 0.4933], ["Br", "1a", 0, 0, 0.8313], ["Cl", "1a", 0, 0, 0.1657], ["Cl", "1a", 0, 0, 0.4921], ["Cl", "1b", "1/3", "2/3", 0.6477], ["Cl", "1b", "1/3", "2/3", 1.0029], ["Cl", "1c", "2/3", "1/3", 0.3283]], "relaxed_in": "r²SCAN+rVV10", "starting_structure": "a calculated one, made by putting other elements into a structure from the Materials Project or the Crystallography Open Database and relaxing it with the learned potential PET-OMat"}, "ground_state": {"method": "r²SCAN+rVV10", "program": "dft", "energy_above_hull_meV_per_atom": 81, "magnetic_order": "none"}, "notes_on_the_results": {"notes": ["Every transition is moved up by 1.04 eV, which makes the least direct gap 2.44 eV, as in HSE06. That is also its band gap.", "The transition across r²SCAN+rVV10's least direct gap, at Γ, is weak: its Kane energy 2|p|²/m is 0.84 eV, as a mean over polarisations (1.3 across c and 0.00 along c). That is summed over the 2 transitions within about 0.03 eV of the lowest. The first transition at that point whose mean Kane energy is 1 eV or more lies 1.45 eV higher.", "Some polarisation reaches 1 per μm at 2.48 eV, and at 3.33 eV all of them do, a spread of 0.84 eV. By axis, it is first reached at 2.48 eV across c and 3.33 eV along c.", "The mean index rises by 0.0912 from 656 to 486 nm, for an Abbe number of 11.4, which doesn't count, since the crystal absorbs at or near those wavelengths.", "Sunlight (AM1.5G) offers 6.9 mA/cm² above the band gap of 2.44 eV, of which a film 500 nm thick on a mirror, with no reflection at its front, absorbs 5.6. With only the radiative loss of a perfect absorber with that gap, a film's efficiency would be 11.1%.", "Spin–orbit coupling, which is left out, narrows the band gap by 0.10 eV, and may move the onsets by as much.", "The remaining notes are on the crystal's structure and ground state.", "The crystal's relaxation moved far from the starting structure.", "The crystal's strongest bonds, judged by their lengths, formed layers before its relaxation, and now form a three-dimensional network.", "Another structure of this formula, one from Alexandria in space group C2/m, lies 80 meV per atom below the crystal."]}, "run_times": {"this_property": ["HSE06 single point (12 atoms, 72 k-points): 60 s on 16 vCPUs (Intel Xeon).", "r²SCAN+rVV10 single point with independent-particle optics (12 atoms, 98 k-points, 133 bands, k·p interpolation between the k-points): 51 s on 4 vCPUs (Intel Xeon).", "r²SCAN+rVV10 single point with independent-particle optics (12 atoms, 98 k-points, 1 k-point for the optics, 19 empty bands): 62 s on 4 vCPUs (Intel Xeon).", "Together these used 24 vCPU-minutes."]}}